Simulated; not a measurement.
{"formula": "CoSbS3", "space_group": "Pnma", "property": "point defect", "of": {"defect": "Sb on S's site", "site": ["S", "4c", 0.4991, 0.25, 0.5969]}, "method": {"name": "r²SCAN supercell at one k-point, searched from several starting structures in PBEsol, corrected for its size, and set against HSE06's band edges", "program": "VASP 6.6.1, with our DFT code for the band edges and the permittivity, and pydefect 0.10.1 for the correction"}, "notes": ["This method has missed carriers that trap themselves on low-spin Co in its oxides, so it may miss one on Co here, and a level near a band edge may in truth be deeper.", "Only the nearest neighbours are listed, so longer bonds may be left out. HSE06 may make the gap of a non-magnetic compound of Co far too wide, as it does pyrite's by over 1 eV, so levels may lie nearer one edge or both than is given. The edges' error also passes into the formation energies of charged states, and of those with a shallow or localised carrier."], "caution": "Some of these results are doubtful; see the notes after them.", "values": {"host_band_gap_eV": 1.05, "stable_charges": [0, -1], "further_charges_may_be_stable": true, "transition_levels": [{"charges": "0/-1", "above_valence_band_eV": null, "below_conduction_band_eV": null}], "formation_energy_with_fermi_level_at_valence_band_top_eV": {"0": null, "-1": 2.47}, "formation_energy_with_fermi_level_in_mid_gap_eV": 1.94, "growth_for_these_energies": {"favours_the_defect": "most", "chemical_potentials_from_elements_at_0_K_eV": {"Sb": -0.49, "S": -0.18}, "in_equilibrium_with": ["the phases into which the crystal would decompose, in its place", "solid CoS₂ from the Materials Project", "solid Co₃S₄ from the Materials Project", "solid Sb₂S₃ from the Materials Project"]}, "unpaired_electrons": {"0": 1, "-1": 0}}, "structure": {"cell": {"a": 8.502, "b": 3.537, "c": 12.551}, "sites": [["Co", "4c", 0.1565, 0.25, 0.0463], ["Sb", "4c", 0.0191, 0.25, 0.6653], ["S", "4c", 0.1831, 0.25, 0.4925], ["S", "4c", 0.2813, 0.25, 0.2067], ["S", "4c", 0.4991, 0.25, 0.5969]], "relaxed_in": "r²SCAN", "starting_structure": "a calculated one from the Alexandria database"}, "ground_state": {"method": "r²SCAN", "program": "our DFT code", "energy_above_hull_meV_per_atom": 36, "magnetic_order": "none"}, "notes_on_the_results": {"notes": ["Charges from +1 to −1 were calculated, in a supercell of 80 atoms whose images lie 11.1 Å apart. There, at one mean-value k-point, away from Γ, VASP relaxed ten defect structures with PBEsol, and then, with r²SCAN, the best at each charge that the defect held. A relaxation stops, often at its first step in the second functional, once it is predicted to gain under 4 meV more in the first or 8 meV in the second, and that gain is counted. One that runs out of steps may have up to 50 meV left. The size correction (after Kumagai and Oba) uses a static permittivity of 19 to 62 by axis. Of three sites it is on the one that is lowest at a charge of −1, by 0.10 and 0.26 eV in PBEsol. Its other charges were started only there, and on another site its levels may differ.", "Aligned by the mean electrostatic potential, HSE06's valence-band top lies 0.39 eV below r²SCAN's, and its conduction-band bottom 0.20 eV above r²SCAN's, whose gap is 0.46 eV with the supercell's settings. These values leave out spin–orbit coupling, which hardly changes the ground state's gap. Unless it is said below, a deep level stays put while those edges move, so its depth changes by that edge's shift.", "At a charge of 0 the hole has a wide orbital made of the band's own states, so that hole's energy is counted from the valence-band top, and moves with it from r²SCAN to HSE06. It isn't clear whether one of its orbitals shifts with a band edge from r²SCAN to HSE06, which leaves its acceptor level (between 0.08 and 0.48 eV above the valence-band top) unsettled.", "At a charge of −1, it has 3 Co at 2.43 to 2.49 Å and 1 Sb at 3.05 Å, where S had 3 Co at 2.24 to 2.30 Å and 1 Sb at 2.99 Å. At a charge of 0, with one unpaired electron and 56% of the atoms' spin on two Co, it has 3 Co at 2.41 to 2.49 Å and 1 S at 2.93 Å, where S had 3 Co at 2.24 to 2.30 Å and 1 S at 2.99 Å.", "These energies put the crystal 36 meV per atom above its competing phases of other formulas, so it is taken as level with them, which narrows the chemical potentials' range or fixes them.", "These numbers aren't settled, and are only for information. With the Fermi level at the valence-band top, the formation energy came out at 2.39 eV at a charge of 0. Counted from the valence-band top, the runs put the level (0/−1) at 0.08 eV.", "The remaining notes are on the crystal's structure and ground state.", "In r²SCAN, a gap as narrow as this crystal's is often half the real one, or less."], "on_the_method": {"known_error": "This sort of defect wasn't checked systematically, but donors' levels deeper than 0.1 eV were 0.4 eV from measured ones on average, and anion vacancies' 0.6 eV; formation energies were 0.5 eV off for Schottky and Frenkel pairs, nearly all in halides, and a like calculation of neutral oxygen vacancies was 0.8 eV off."}}, "run_times": {"this_property": ["Our DFT code, r²SCAN single point (20 atoms, 32 k-points): 16 s on 4 vCPUs (Intel Xeon).", "Our DFT code, r²SCAN single point (20 atoms, 165 k-points): 17 s on 16 vCPUs (Intel Xeon).", "Our DFT code, HSE06 single point with band energies (20 atoms, 48 k-points, bands at 5 k-points): 94 s on 32 vCPUs (AMD EPYC).", "Our DFT code, r²SCAN single point with band energies (20 atoms, 64 k-points, bands at 4 k-points): 33 s on 4 vCPUs (Intel Xeon).", "Our DFT code, r²SCAN DFPT Γ-point phonons, permittivity and Born charges with their ground state (20 atoms, 60 k-points, further k-points of its own for the field's response): 5.7 min on 16 vCPUs (Intel Xeon).", "Our DFT code, r²SCAN DFPT Γ-point phonons with their ground state (20 atoms, 240 k-points): 4.7 min on 16 vCPUs (Intel Xeon).", "pydefect, finite-size charge corrections, 9 runs: 2 to 3 s each on 4 vCPUs (Intel Xeon), summing to 23 s.", "Its runs, timed or not, include those on the perfect crystal, and any on an element, but not those behind its hull of competing phases."]}}